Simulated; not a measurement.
{"formula": "LaScO3", "space_group": "Pnma", "property": "band gap", "method": {"name": "HSE06, without phonons or spin–orbit coupling, but for the values that name the coupling", "program": "dft"}, "structure": {"cell": {"a": 5.795, "b": 8.097, "c": 5.678}, "sites": [["La", "4c", 0.0439, 0.25, 0.4891], ["Sc", "4a", 0, 0, 0], ["O", "4c", 0.4678, 0.25, 0.5979], ["O", "8d", 0.2041, 0.5521, 0.7042]], "relaxed_in": "r²SCAN", "starting_structure": "a measured one from the Crystallography Open Database"}, "values": {"band_gap_eV": 5.85, "gap_type": "direct", "valence_top_at": "Γ", "conduction_bottom_at": "Γ", "least_direct_gap_eV": 5.85, "band_gap_with_spin_orbit_eV": 5.84}, "measured": ["The measured band gap is about 6 eV, at an unstated temperature, by optical measurement, taken here to be of the form with space group Pnma (quoted by He and Franchini, arXiv:1209.0486, 2012).", "The measured optical gap is 5.72 eV, from extrapolating the direct absorption edge, at an unstated temperature, by spectroscopic ellipsometry, on a film, taken here to be of the form with space group Pnma (Christen et al., Applied Physics Letters, 2006).", "A measured gap includes the effects of vibrations and of spin–orbit coupling, which usually narrow it, and an optical one is lower again by the exciton's binding. Where the gap is indirect, a value that isn't said to be direct or indirect may be the lowest direct gap.", "A measured optical gap includes the effect of vibrations, which usually narrow it, by as much as 1 eV in the widest gaps. The exciton's binding lowers it too, and only some calculations include that. It can lie above a calculated one where the gap is indirect or forbidden, or where it is read from a Tauc plot, which depends on the kind of transition that is assumed.", "Measured: band gap 6.0 eV (onset of optical conductivity)."], "ground_state": {"method": "r²SCAN", "program": "dft", "energy_above_hull_meV_per_atom": 0, "band_gap_eV": 4.5, "magnetic_order": "none"}, "notes_on_the_results": {"notes": ["The gap with spin–orbit coupling is HSE06's, less the 0.01 eV that the coupling takes from the gap in r²SCAN on this structure."], "on_the_method": {"known_error": "In our tests on crystals other than halides to which it gave 4 to 6 eV, HSE06 missed 14 measured band gaps by 0.4 eV on average, nearly always too narrow, and 28 edges of absorption by as much, either way."}}, "run_times": {"this_property": ["HSE06 single point with band energies (20 atoms, 24 k-points, bands at 4 k-points): 1.7 min on 16 vCPUs (Intel Xeon).", "r²SCAN+SOC single point with band energies (20 atoms, 36 k-points, with a search for the band edges): 5.3 min on 16 vCPUs (Intel Xeon).", "Together these used 1.9 vCPU-hours.", "Of these, the runs added for a study of the band edges with spin–orbit coupling used 85 vCPU-minutes."]}}